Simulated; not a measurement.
{"material": "amorphous SiO₂/largely crystalline HfO₂ with an oxide layer of 50% P and 50% Yb, at 3.6×10¹⁴ cations/cm²", "family": "thinner and thicker dipole layers between amorphous silica and largely crystalline hafnia", "design": {"dopant": "P", "codopant": "Yb", "share": 50, "cations": 4}, "added_cations_1e14_per_cm2": {"P": 1.81, "Yb": 1.81}, "method": "Learned potentials made this structure. NEP89 quenched the two films, and PET-MAD relaxed them, and then, with every mass set to 25 u, melted the middle of the stack at 5000 K, held it at 3200 K for 4.5 ps, cooled it to 1400 K in 9 ps and then to 100 K, and relaxed it. r²SCAN in VASP at 420 eV (PAW, Γ point, dipole correction) then relaxed it for up to 12 steps, towards 0.12 eV/Å. Atoms tagged 0 stayed where the potentials put them, and those tagged 2 moved as one body. A threshold shift is the vacuum step of a blank, which is the same stack with a layer of HfO₂, less this stack's. The learned potential is poor for open 4f shells, so it melted Lu in place of Yb, and only the DFT relaxation tells the two apart. There Yb is trivalent, with its 4f electrons held in the core, so their levels are left out of the gap. In trials with P alone, at eight cations a cell, no chain of bonds joined the silica to the hafnia in 3 of 16 cells. The shift of such a cell is that of two separate faces with the oxide between them, and not of a bonded gate stack. Our DFT code has no PAW file of Eu, Gd or Yb with 4f in the core, so VASP calculated these cells. The undoped ones are our DFT code's. The blank's layer has as many cations as this one. What HSE06 adds to the blank is taken from a blank with eight. No cell was tested for whether bonds still join the silica to the hafnia.", "check_against_measurements": "At this dose the method failed its check. With La, Al and Y, mean shifts from the blank were 0.165 V off, where predicting no shift gives 0.166, though the three came out in the measured order. From the stack with no layer, which wasn't the check's zero, they were 0.05 V off. The measured values were interpolated or scaled from other doses, and the other elements and quantities are unchecked at this one. No measured shift was compared for P. No measured shift was compared for Yb.", "limits": "There is no silicon channel, gate metal or fixed charge, and the layer was put at the interface by hand. The potentials have no explicit long-range electrostatics. PET-MAD's energies favour large dipoles more than r²SCAN's do, so it probably exaggerates differences between layers. The slab's free faces can set its gap. The melt's height is fixed by an assumed volume for each oxide, which the added thickness mostly repeats.", "note": "This is one small glass. Its step scatters from glass to glass by 0.6 to 1.2 V, depending on the layer, so only the mean of many is a prediction. A state's shares are of its weight inside VASP's PAW spheres, and another division would give other shares.", "zero_of_the_shifts": "The blank only adds HfO₂ to HfO₂, which should shift nothing, yet its vacuum step lies 0.21 ± 0.05 V from that of the stack with no layer, for an unknown cause. So the zero of these shifts is unsure by about that much, and those from the blank were mostly more negative than the measured ones. This layer's mean shift is negative from the blank and positive from the stack with no layer, so the calculation doesn't show which way it moves a threshold.", "threshold_shift_of_all_cells_V": {"mean": -0.205, "standard_error": 0.078, "cells": 126, "mean_from_the_stack_with_no_layer": 0.014}, "r2SCAN": {"vacuum_step_hafnia_less_silica_eV": -1.603, "slab_gap_eV": 4.035, "highest_filled_state_shares": {"Si": 0.0, "O": 0.94, "Hf": 0.05, "P": 0.0, "Yb": 0.01}, "lowest_empty_state_shares": {"Si": 0.0, "O": 0.14, "Hf": 0.86, "P": 0.0, "Yb": 0.0}, "threshold_shift_V": 0.266, "largest_force_left_eV_per_angstrom": 0.323, "dopants": {"P": {"effective_coordination_number": 3.93, "oxygen_bond_angstrom": 1.526, "share_of_its_oxygens_on_Si": 0.0, "share_of_its_oxygens_on_Hf": 0.75}, "Yb": {"effective_coordination_number": 4.63, "oxygen_bond_angstrom": 2.126, "share_of_its_oxygens_on_Si": 0.4, "share_of_its_oxygens_on_Hf": 0.5}}, "Si_O_Si_bridges": 46, "oxygens_on_one_Si": 4, "O_O_bonds": 0}, "structure_from_the_learned_potentials": {"cell_angstrom": [10.5, 10.5, 28.0], "elements": "Si O O O O Si Si O O O Si O Si O O Si Si O Si Si O O O O O O O Si O O Si O O O O O O O Si O Si Si O O Si O Si O O O O Si O O O O Si O O O Si O O Si O O Si O O Si Si Si O O O O Hf O O Hf Hf O O O O O Hf O O O O O Hf O O O Hf O O O O O O Hf O O Hf Hf Hf O O O O O Hf O O Hf Hf Hf O O Hf O O Hf O O O O Hf Hf O O Hf O Hf O Hf Hf O Hf Hf O O O O P O O P Yb O O Yb O", "tags": "111110100100100011010101010011010011110010011010100100100001111001011011112111211211121112121122212211112122121221111112222221212122112222122222111111111111", "positions_angstrom": [[9.599, 3.602, 12.085], [6.85, 9.118, 12.063], [2.196, 8.413, 11.237], [8.751, 10.26, 13.349], [6.962, 9.293, 14.71], [1.683, 9.349, 5.841], [9.124, 6.991, 9.485], [3.358, 4.165, 8.437], [4.925, 0.256, 5.598], [8.226, 8.264, 9.966], [9.61, 0.079, 6.025], [5.833, 0.377, 8.065], [3.538, 1.828, 11.317], [0.012, 7.313, 8.717], [5.95, 8.423, 5.269], [5.747, 9.278, 8.335], [8.321, 2.165, 10.002], [2.815, 3.234, 11.735], [7.364, 8.308, 6.113], [6.231, 2.524, 12.437], [2.105, 6.207, 7.684], [8.534, 4.708, 12.685], [8.967, 1.576, 5.847], [9.638, 2.1, 12.752], [4.511, 8.769, 7.39], [5.628, 8.708, 9.84], [7.072, 8.589, 7.696], [4.584, 9.181, 5.796], [8.926, 0.75, 10.623], [2.712, 0.499, 11.674], [1.116, 0.447, 8.146], [5.799, 4.035, 12.658], [8.209, 4.13, 6.537], [3.106, 8.949, 5.118], [8.525, 7.447, 13.243], [2.587, 5.853, 12.163], [4.896, 1.636, 12.129], [7.032, 2.406, 10.968], [8.014, 2.541, 6.769], [8.266, 6.064, 8.438], [7.781, 8.916, 13.355], [0.682, 6.831, 7.313], [0.907, 7.991, 6.234], [0.338, 10.153, 12.018], [6.81, 8.129, 10.795], [1.533, 2.036, 8.131], [9.536, 0.586, 12.137], [8.243, 2.182, 8.341], [1.537, 4.895, 10.02], [2.145, 10.183, 7.153], [6.48, 2.259, 6.362], [1.659, 9.932, 11.115], [10.131, 0.107, 7.583], [10.202, 5.732, 6.657], [6.967, 1.865, 13.769], [7.892, 6.78, 5.944], [8.597, 5.654, 6.888], [3.987, 2.076, 7.171], [8.492, 9.428, 5.706], [9.481, 6.296, 10.921], [1.853, 4.524, 11.565], [3.55, 6.558, 9.858], [9.364, 3.344, 10.484], [5.31, 1.259, 6.802], [0.48, 10.253, 5.147], [3.663, 1.888, 9.708], [3.064, 2.584, 8.369], [1.273, 10.299, 9.599], [4.511, 7.385, 12.283], [2.675, 5.5, 9.004], [3.255, 7.184, 11.357], [8.36, 6.223, 12.113], [9.018, 9.181, 16.514], [8.621, 1.331, 16.95], [1.9, 9.347, 21.068], [6.72, 2.596, 18.791], [5.466, 0.856, 18.564], [2.177, 3.489, 17.324], [8.899, 9.347, 21.067], [0.149, 7.888, 16.489], [8.753, 6.189, 18.506], [3.65, 9.02, 22.881], [6.848, 5.45, 19.243], [0.342, 3.553, 15.468], [3.562, 7.961, 19.298], [1.896, 1.374, 20.867], [7.579, 0.761, 15.337], [10.205, 7.896, 18.46], [0.36, 5.46, 19.138], [5.399, 4.095, 21.067], [7.584, 7.911, 18.923], [8.9, 4.099, 21.07], [5.498, 7.645, 19.056], [3.458, 9.705, 15.475], [3.649, 1.328, 22.821], [0.148, 6.58, 22.832], [3.651, 10.46, 21.35], [7.535, 6.27, 16.716], [7.15, 6.579, 22.826], [1.901, 4.098, 21.065], [10.3, 0.128, 19.205], [1.958, 7.235, 16.983], [4.164, 2.496, 18.403], [5.406, 4.072, 18.61], [0.152, 3.769, 22.88], [9.979, 6.028, 16.69], [5.399, 7.874, 22.457], [0.148, 10.462, 21.351], [0.198, 4.186, 17.356], [7.148, 3.769, 22.882], [0.295, 2.588, 18.729], [0.149, 9.022, 22.88], [8.897, 1.375, 20.87], [2.15, 1.118, 14.534], [2.176, 3.014, 15.362], [5.185, 6.983, 17.139], [3.588, 0.295, 19.28], [8.788, 2.085, 18.788], [8.864, 9.467, 18.451], [8.899, 7.875, 22.458], [8.901, 6.626, 20.873], [3.651, 6.578, 22.829], [5.399, 2.623, 22.456], [5.397, 1.374, 20.87], [0.149, 1.328, 22.823], [2.207, 1.745, 18.663], [7.148, 9.02, 22.881], [0.533, 4.243, 12.402], [5.397, 6.622, 20.873], [8.822, 4.056, 18.104], [8.9, 2.623, 22.456], [1.898, 7.876, 22.461], [7.375, 0.213, 19.246], [5.802, 6.44, 14.884], [0.15, 5.214, 21.358], [5.4, 9.345, 21.065], [3.65, 5.212, 21.356], [7.15, 1.327, 22.828], [2.254, 6.628, 18.806], [7.15, 5.21, 21.355], [1.898, 6.626, 20.876], [1.9, 2.623, 22.453], [7.151, 10.461, 21.354], [3.649, 3.769, 22.881], [0.999, 9.482, 15.378], [5.643, 4.586, 16.665], [6.928, 6.583, 11.38], [2.143, 10.461, 15.551], [3.228, 4.33, 14.514], [3.75, 5.261, 19.193], [6.116, 6.008, 16.308], [5.276, 9.007, 16.023], [5.953, 0.68, 16.424], [5.473, 9.369, 18.063], [4.578, 5.461, 13.394], [2.028, 0.727, 16.925]]}, "structure_after_r2SCAN": {"cell_angstrom": [10.5, 10.5, 28.0], "elements": "Si O O O O Si Si O O O Si O Si O O Si Si O Si Si O O O O O O O Si O O Si O O O O O O O Si O Si Si O O Si O Si O O O O Si O O O O Si O O O Si O O Si O O Si O O Si Si Si O O O O Hf O O Hf Hf O O O O O Hf O O O O O Hf O O O Hf O O O O O O Hf O O Hf Hf Hf O O O O O Hf O O Hf Hf Hf O O Hf O O Hf O O O O Hf Hf O O Hf O Hf O Hf Hf O Hf Hf O O O O P O O P Yb O O Yb O", "tags": "111110100100100011010101010011010011110010011010100100100001111001011011112111211211121112121122212211112122121221111112222221212122112222122222111111111111", "positions_angstrom": [[9.594, 3.658, 12.114], [6.831, 9.192, 11.99], [2.151, 8.442, 11.184], [8.727, 10.312, 13.31], [6.81, 9.465, 14.579], [1.683, 9.349, 5.841], [9.116, 7.001, 9.485], [3.358, 4.165, 8.437], [4.925, 0.256, 5.598], [8.202, 8.267, 9.949], [9.61, 0.079, 6.025], [5.833, 0.377, 8.065], [3.528, 1.85, 11.322], [0.012, 7.313, 8.717], [5.95, 8.423, 5.269], [5.747, 9.278, 8.335], [8.3, 2.216, 9.99], [2.824, 3.281, 11.701], [7.364, 8.308, 6.113], [6.222, 2.579, 12.353], [2.105, 6.207, 7.684], [8.553, 4.777, 12.734], [8.967, 1.576, 5.847], [9.662, 2.149, 12.763], [4.511, 8.769, 7.39], [5.599, 8.694, 9.822], [7.072, 8.589, 7.696], [4.584, 9.181, 5.796], [8.909, 0.816, 10.633], [2.71, 0.512, 11.673], [1.116, 0.447, 8.146], [5.795, 4.09, 12.594], [8.209, 4.13, 6.537], [3.106, 8.949, 5.118], [8.482, 7.546, 13.245], [2.579, 5.922, 12.107], [4.882, 1.67, 12.142], [6.954, 2.459, 10.857], [8.014, 2.541, 6.769], [8.266, 6.064, 8.438], [7.706, 9.009, 13.314], [0.682, 6.831, 7.313], [0.907, 7.991, 6.234], [0.322, 10.183, 12.013], [6.784, 8.141, 10.778], [1.533, 2.036, 8.131], [9.54, 0.644, 12.129], [8.243, 2.182, 8.341], [1.518, 4.919, 10.005], [2.145, 10.183, 7.153], [6.48, 2.259, 6.362], [1.64, 9.969, 11.111], [10.131, 0.107, 7.583], [10.202, 5.732, 6.657], [7.052, 1.943, 13.615], [7.892, 6.78, 5.944], [8.597, 5.654, 6.888], [3.987, 2.076, 7.171], [8.492, 9.428, 5.706], [9.468, 6.345, 10.945], [1.857, 4.566, 11.55], [3.56, 6.573, 9.821], [9.32, 3.402, 10.515], [5.31, 1.259, 6.802], [0.48, 10.253, 5.147], [3.655, 1.889, 9.71], [3.064, 2.584, 8.369], [1.252, 10.328, 9.601], [4.501, 7.488, 12.181], [2.675, 5.5, 9.004], [3.233, 7.248, 11.287], [8.35, 6.281, 12.144], [8.821, 9.712, 16.168], [8.532, 1.639, 16.866], [1.728, 9.854, 20.772], [6.557, 3.071, 18.534], [5.308, 1.333, 18.254], [1.969, 4.026, 17.126], [8.726, 9.854, 20.77], [-0.019, 8.345, 16.207], [8.583, 6.713, 18.238], [3.478, 9.528, 22.584], [6.687, 5.959, 18.973], [0.13, 3.943, 15.271], [3.403, 8.392, 19.0], [1.724, 1.881, 20.57], [7.656, 0.872, 15.216], [9.972, 8.418, 18.111], [0.17, 5.989, 18.871], [5.227, 4.602, 20.77], [7.412, 8.448, 18.602], [8.728, 4.606, 20.774], [5.355, 8.144, 18.771], [3.26, 10.243, 15.178], [3.477, 1.835, 22.524], [-0.024, 7.087, 22.535], [3.479, 10.967, 21.054], [7.437, 6.755, 16.474], [6.977, 7.086, 22.53], [1.728, 4.606, 20.769], [10.174, 0.577, 18.957], [1.778, 7.736, 16.7], [4.021, 2.978, 18.059], [5.244, 4.538, 18.384], [-0.02, 4.276, 22.583], [9.848, 6.495, 16.406], [5.227, 8.382, 22.16], [-0.024, 10.969, 21.055], [-0.0, 4.668, 17.103], [6.976, 4.276, 22.585], [0.118, 3.072, 18.49], [-0.024, 9.53, 22.583], [8.725, 1.882, 20.573], [1.874, 1.579, 14.168], [1.962, 3.38, 15.191], [5.09, 7.464, 16.847], [3.404, 0.829, 18.991], [8.614, 2.622, 18.572], [8.692, 10.038, 18.148], [8.726, 8.382, 22.161], [8.728, 7.133, 20.576], [3.478, 7.086, 22.532], [5.226, 3.13, 22.16], [5.225, 1.881, 20.574], [-0.023, 1.836, 22.526], [2.04, 2.275, 18.395], [6.975, 9.527, 22.584], [0.546, 4.282, 12.399], [5.225, 7.129, 20.576], [8.643, 4.556, 17.85], [8.727, 3.131, 22.159], [1.726, 8.383, 22.164], [7.169, 0.684, 18.995], [5.753, 6.751, 14.615], [-0.023, 5.721, 21.061], [5.228, 9.852, 20.768], [3.478, 5.72, 21.059], [6.978, 1.835, 22.531], [2.096, 7.092, 18.517], [6.978, 5.718, 21.058], [1.726, 7.133, 20.579], [1.727, 3.131, 22.156], [6.978, 10.969, 21.057], [3.477, 4.277, 22.584], [0.798, 10.015, 15.209], [5.563, 5.059, 16.48], [6.91, 6.611, 11.406], [1.952, 10.984, 15.229], [3.167, 4.597, 14.416], [3.577, 5.717, 18.922], [6.03, 6.461, 16.065], [5.059, 9.484, 15.771], [5.943, 1.002, 16.188], [5.21, 9.852, 17.828], [4.577, 5.562, 13.27], [1.922, 1.399, 16.538]]}, "run_times": ["melt and quench of 2 cells with the learned potential PET-MAD, 64 runs (156 atoms): 1,892 to 5,159 s each on 4 vCPUs (AMD EPYC, Intel Xeon).", "r²SCAN relaxation in VASP, 128 runs (156 atoms): 728 to 9,802 s each on 16 vCPUs (AMD EPYC, Intel Xeon).", "HSE06 single point in VASP, 4 runs (156 atoms): 1,035 to 1,265 s each on 16 vCPUs (AMD EPYC, Intel Xeon)."]}